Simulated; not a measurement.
{"material": "amorphous Sc₀.₉Sr₀.₁O₁.₄₅ on GaN", "family": "amorphous insulators on GaN and silicon carbide", "design": {"channel": "GaN", "host": "Sc", "guest": "Sr", "share": 0.1, "nitrogen": 0}, "what": "band alignment of amorphous Sc₀.₉Sr₀.₁O₁.₄₅ on GaN(0001)", "method": "The line-up is the mean of 10 stacks in r²SCAN, and the insulator's edges are the median of 4 vibrating cells in dielectric-dependent PBE0. All were quenched with the learned potential PET-MAD. The channel's edges are HSE06's, with spin–orbit coupling. The code is our DFT code, but for the channel's lattice and spin–orbit shift and the permittivity, which are VASP's. The interfaces are abrupt, with no interlayer. A stack has a gap if r²SCAN gives it over 0.3 eV at its one k-point. The others are averaged in, and the barriers are unsound if they are the majority. VASP is version 6.6.1, in our patched build r9 for the channel, and our patched build r10 for the permittivity. Stacks and cells of the glass are tested by their structures, with limits of our own, and those that fail are left out of the means. A stack fails if no chain of bonds leads through its insulator, if it holds a molecule of N₂, or if it partly crystallised. A cell of the glass fails for either of the last two reasons, and also counts as partly crystallised if neighbouring cations' bond-order vectors q₆ overlap by over 0.5 on average. One with a bond between two anions is also run in r²SCAN on 2×2×2 k-points, and fails unless it has a gap of at least 0.5 eV there. Any that fail several tests are counted under only one. The method's own check against measurements was made without these tests. PET-MAD gives forces in two ways, as the gradient of its energy and by a quicker direct prediction, which needn't agree with it. The glass alone was quenched with the gradient. The stacks, and the glasses in the method's own check against measurements, were quenched with the direct forces. On average, the middles of the stacks' films are 85% as dense as the glass. The optical permittivity is from r²SCAN in VASP.", "check_against_measurements": {"summary": "Barriers for holes were compared with 18 photoemission values from three groups, mostly of simple oxides on GaN. A change of insulator within one group's values was 0.63 eV off, against 1.03 eV for predicting no change, but among the metal oxides alone it was hardly better than predicting no change. Barriers for electrons failed the same check (1.6 eV off, no better than no change), and oxynitrides, the interface's own dipole and the other properties are unchecked.", "properties": {"barrier for holes": {"bar": "missed, with an error in a change of 0.63 eV, where 0.5 was allowed and predicting no change gives 1.03", "least_change_taken_as_resolved": "0.65 eV"}}, "failed": {"barrier for electrons": "an error in a change of 1.63 eV, against a bar of 0.50 and 1.60 for predicting no change"}}, "known_limit": "Against 12 measured cases on GaN and SiC, ten of this method's conduction edges were within about 0.8 eV, as often high as low. MgO's was about 3 eV too low, and that of an oxide of Al and Ti 1.5 eV too high. So a change in the barrier for electrons between insulators was no better than predicting none.", "caveats": ["By our own rule, a cell is partly crystallised if its cations' strongest Bragg peak is over half a perfect crystal's. Glassy ones have 0.15 to 0.4 of it, and some lie between.", "The hybrid's gaps of these glasses can miss those of real films by about 2 eV either way. Silica's is 9.9 eV against a measured 8.9 (Afanas'ev and Stesmans, 2000), and MgO's barriers on GaN are 2.3 eV for holes and 0.1 for electrons, against a measured 1.2 and 2.8 (Supardan and colleagues, 2019)."], "percent_of_stacks_with_a_gap": 100.0, "channel_gap_ev": 3.154, "values": {"electron_barrier_ev": 1.845, "hole_barrier_ev": 0.95, "insulator_gap_ev": 5.95, "density_g_cm3": 3.745, "optical_permittivity": 4.057}, "standard_errors_of_sampling": {"electron_barrier_ev": 0.089, "hole_barrier_ev": 0.09, "insulator_gap_ev": 0.029, "density_g_cm3": 0.043, "optical_permittivity": 0.046}, "tests_of_the_structures": {"stacks": {"calculated": 10, "passed": 10}, "cells_of_the_glass": {"calculated": 6, "passed": 4, "partly_crystallised": 2}}, "definitions": "The barrier for holes is the channel's valence edge less the insulator's, and that for electrons is the insulator's conduction edge less the channel's. By our own rule, the glass's valence edge passes over one filled level for every 20 anions, which in oxides usually puts it 0.2 to 0.7 eV under the highest, and with nitrogen can put it further. Its conduction edge passes over up to as many empty levels that are spread over fewer than ten atoms.", "run_times": ["r²SCAN and HSE06 on the channel's crystal in our DFT code (4 atoms): 11 s on 16 vCPUs (Intel Xeon).", "melt and quench of the insulator on the channel with PET-MAD, 10 runs (292 atoms): 839 to 3,001 s each on 16 vCPUs (AMD EPYC, Intel Xeon).", "r²SCAN relaxation of the stack in our DFT code, 10 runs (382 atoms): 381 to 1,283 s each on 16 vCPUs (AMD EPYC, Intel Xeon).", "melt, quench and vibrations of the glass with PET-MAD, on its energy's gradient, 6 runs (103 atoms): 3,755 to 3,875 s each on 4 vCPUs (AMD EPYC).", "r²SCAN relaxation of the glass in our DFT code, 6 runs (103 atoms): 94 to 370 s each on 16 vCPUs (AMD EPYC, Intel Xeon).", "levels of the glass in our DFT code, once with HSE06 and twice with dielectric-dependent PBE0, 6 runs (103 atoms): 201 to 324 s each on 16 vCPUs (AMD EPYC)."]}